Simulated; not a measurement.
{"formula": "ZnCr2Te4", "space_group": "Fd-3m", "property": "surface energy and work function", "of": {"face": "(1 1 0)", "terminations": ["half a plane of Te, with Cr at 0.15 Å beneath it as cut", "half a plane of Te, with ZnCrTe2 at 1.86 Å beneath it as cut"]}, "method": {"name": "r²SCAN+rVV10 on a slab", "program": "dft", "known_error": "In our r²SCAN tests on four faces of Fe and Ni, work functions were 0.25 to 1.0 eV too low, and Fe's mean surface energy matched measurement; other magnets' are untested."}, "notes": ["The slab was started in the crystal's magnetic order, and no other was tried at the face.", "The surface stress is rough: in our test on one face of a metal, it went from 0.8 to 1.9 N/m with the mesh and the thickness.", "The moments are sizes, for each element's outermost atoms, however deep those lie. Each is within a sphere whose radius is about 0.4 of its atom's shortest bond, so a change in that bond at the face changes the value by that alone.", "The cut leaves half of one plane on each side, and a face that ends in a whole plane can have very different values.", "The cut breaks 7.7 Cr–Te (2.74 Å) and 3.3 Zn–Te (2.64 Å) bonds per nm², for the two new faces together.", "The slab's two sides differ, so its energy and stress are their means, and any pair of numbers is in the order of the terminations.", "The slab is bare and stoichiometric. A learned potential (PET-OMat) chose its cut and starting positions, from which r²SCAN+rVV10 relaxed it, with its middle held. A reconstruction may have been missed, and no other thickness was tried.", "The values leave out spin–orbit coupling.", "The remaining notes are on the crystal's structure and ground state.", "r²SCAN+rVV10 can give a metal moments that are too large, or that the real one lacks, and can choose the wrong order."], "caution": "Some of these results are doubtful; see the notes after them.", "structure": {"origin_choice": 2, "cell": {"a": 11.343}, "sites": [["Zn", "8a", 0.125, 0.125, 0.125], ["Cr", "16d", 0.5, 0.5, 0.5], ["Te", "32e", 0.2592, 0.2592, 0.2592]], "relaxed_in": "r²SCAN+rVV10", "starting_structure": "a calculated one, made by putting other elements into a structure from the Materials Project or the Crystallography Open Database and relaxing it with the learned potential PET-OMat", "slab": {"atoms": 42, "thickness_A": 12.0, "surface_cell": {"a": 8.02, "b": 11.34, "gamma": 90.0}}}, "values": {"mean_surface_energy_J_per_m2": 0.8, "work_function_eV": [4.74, 5.03], "mean_tensile_surface_stress_averaged_over_directions_N_per_m": -0.2, "outer_atoms_move_out_from_slab_middle_A": [{"Te": 0.26}, {"Te": -0.12}], "moment_within_spheres_of_topmost_atoms_μB": [{"Cr": 3.49}, {"Cr": 3.19}], "their_moment_within_spheres_in_the_crystal_μB": [{"Cr": 3.11}, {"Cr": 3.11}]}, "ground_state": {"method": "r²SCAN+rVV10", "program": "dft", "energy_above_hull_meV_per_atom": 0, "magnetic_order": "ferromagnetic"}, "notes_on_the_results": {"notes": ["Relaxing moves Zn atoms by up to 1.1 Å, so the values are of a face that has rearranged, and may no longer end as it was cut.", "Another cut of this face gives 0.73 J/m², as the mean of its two sides.", "The remaining notes are on the crystal's structure and ground state.", "The ground state's bands, in r²SCAN+rVV10, touch or overlap only slightly, and that functional can close a real gap.", "Spin–orbit coupling takes the ground state's density of states at the Fermi level from 0.02 to 0.11 per eV per atom."]}, "run_times": {"this_property": ["The learned potential PET-OMat, first guess at the structure, which DFT may not use (14 atoms): 9 s on 4 vCPUs (Intel Xeon).", "The learned potential PET-OMat, screening and relaxations of candidate slabs, 3 runs (at most 96 atoms): from 73 s (1 face) to 3.6 min (8 faces) on 16 vCPUs, summing to 6.3 min.", "r²SCAN+rVV10 relaxation in a fixed cell, 5 runs (spin-polarised, cell with vacuum): from 57 s (28 atoms, 25 k-points, 5 steps) to 5.1 min (42 atoms, 20 k-points, 6 steps) on 16 vCPUs (AMD EPYC), summing to 12 min.", "r²SCAN+rVV10 single point, 9 runs (spin-polarised): from 49 s (28 atoms, 49 k-points, cell with vacuum) to 6.4 min (28 atoms, 280 k-points) on 16 vCPUs (AMD EPYC), summing to 20 min.", "Together these used 10 vCPU-hours.", "These runs were for 5 cuts of its faces together."]}}